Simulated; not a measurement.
{"series": "Ions by the loss of Cl from TaCl3X2, in the gas", "what_changes": "the ligand X", "about": "These values are gathered from the members' own records, and the series may have further members that aren't given here. A pair of members is compared in the methods that have both. The methods disagree on it if two put it in opposite orders, each by more than any stated margin, and it's otherwise too close to tell if one is within that margin. Signs are counted likewise. A percentage is null where the mean size is within the margin. Agreement between methods doesn't show that they're right.", "quantities": [{"quantity": "the threshold at 0 K of dissociative attachment, with the electron on what is lost, in eV", "methods_and_checks": ["A threshold is the least energy that an electron has to bring for the parts at rest, with no barrier or resonance calculated, and a negative one means that the step gives out energy. Single points in PySCF, in a triple-zeta basis with diffuse functions (quadruple zeta for CCSD(T)), on ωB97X-D3(BJ) structures, with a shared spin–orbit shift and, unless the value is vertical, zero-point energy. A member may never have been made. Each ion has the lowest form that any start reached. Other isomers weren't searched for, and may lie lower. Thresholds of attachment aren't checked against measurements."], "members": [{"member": "e⁻ + TaH2Cl3 → TaH2Cl2 + Cl⁻ (X = H)", "ωB97M-V": 0.49, "PBE0-D3(BJ)": 0.68, "r²SCAN-D4": 0.76, "B2GP-PLYP-D3(BJ)": 0.72, "CCSD(T)": 0.62}, {"member": "e⁻ + TaF2Cl3 → TaF2Cl2 + Cl⁻ (X = F)", "ωB97M-V": 0.35, "PBE0-D3(BJ)": 0.47, "r²SCAN-D4": 0.58, "B2GP-PLYP-D3(BJ)": 0.57, "CCSD(T)": 0.47}, {"member": "e⁻ + TaCl3Br2 → TaCl2Br2 + Cl⁻ (X = Br)", "ωB97M-V": -0.12, "PBE0-D3(BJ)": 0.08, "r²SCAN-D4": 0.16, "B2GP-PLYP-D3(BJ)": 0.19, "CCSD(T)": 0.03}, {"member": "e⁻ + TaCl3(OiPr)2 → TaCl2(OiPr)2 + Cl⁻ (X = OiPr, isopropoxo)", "ωB97M-V": 0.57, "PBE0-D3(BJ)": 0.68, "r²SCAN-D4": 0.75, "B2GP-PLYP-D3(BJ)": 0.82}], "agreement": {"margin": 0.05, "all methods": {"on_each_member's_sign": {"agree": 3, "disagree": 1}, "on_each_pair's_order": {"agree": 5, "disagree": 0, "too_close_to_tell": 1}}, "PBE0-D3(BJ) against ωB97M-V": {"on_each_member's_sign": {"agree": 3, "disagree": 1}, "on_each_pair's_order": {"agree": 5, "disagree": 0, "too_close_to_tell": 1}, "mean_difference": 0.155, "mean_absolute_difference_as_percent_of_the_mean_size": 40.5, "mean_absolute_difference_in_changes_between_members_as_percent_of_their_mean_size": 15.4}, "r²SCAN-D4 against ωB97M-V": {"on_each_member's_sign": {"agree": 3, "disagree": 1}, "on_each_pair's_order": {"agree": 5, "disagree": 0, "too_close_to_tell": 1}, "mean_difference": 0.24, "mean_absolute_difference_as_percent_of_the_mean_size": 62.7, "mean_absolute_difference_in_changes_between_members_as_percent_of_their_mean_size": 15.4}, "B2GP-PLYP-D3(BJ) against ωB97M-V": {"on_each_member's_sign": {"agree": 3, "disagree": 1}, "on_each_pair's_order": {"agree": 6, "disagree": 0}, "mean_difference": 0.253, "mean_absolute_difference_as_percent_of_the_mean_size": 66.0, "mean_absolute_difference_in_changes_between_members_as_percent_of_their_mean_size": 13.1}, "CCSD(T) against ωB97M-V": {"on_each_member's_sign": {"agree": 2, "disagree": 0, "too_close_to_tell": 1}, "on_each_pair's_order": {"agree": 3, "disagree": 0}, "mean_difference": 0.133, "mean_absolute_difference_as_percent_of_the_mean_size": 41.7, "mean_absolute_difference_in_changes_between_members_as_percent_of_their_mean_size": 4.9}}}, {"quantity": "the threshold at 0 K of dissociative ionisation, in eV", "methods_and_checks": ["A threshold is the least energy that an electron has to bring for the parts at rest, with no barrier or resonance calculated, and a negative one means that the step gives out energy. Single points in PySCF, in a triple-zeta basis with diffuse functions (quadruple zeta for CCSD(T)), on ωB97X-D3(BJ) structures, with a shared spin–orbit shift and, unless the value is vertical, zero-point energy. A member may never have been made. Each ion has the lowest form that any start reached. Other isomers weren't searched for, and may lie lower. The check that follows covers only the members that are marked as within it. On 16 measured thresholds of dissociative ionisation (of halomethanes, three hydrides and three carbonyls), ωB97M-V is off by a mean of 0.25 eV (2.1%), which passes the limit of 3% that was set beforehand, as do its trends."], "members": [{"member": "e⁻ + TaH2Cl3 → TaH2Cl2⁺ + Cl + 2 e⁻ (X = H)", "ωB97M-V": 11.85, "PBE0-D3(BJ)": 11.9, "r²SCAN-D4": 11.98, "B2GP-PLYP-D3(BJ)": 11.88, "CCSD(T)": 11.86}, {"member": "e⁻ + TaF2Cl3 → TaF2Cl2⁺ + Cl + 2 e⁻ (X = F)", "ωB97M-V": 11.39, "PBE0-D3(BJ)": 11.34, "r²SCAN-D4": 11.41, "B2GP-PLYP-D3(BJ)": 11.38, "CCSD(T)": 11.37}, {"member": "e⁻ + TaCl3Br2 → TaCl2Br2⁺ + Cl + 2 e⁻ (X = Br)", "ωB97M-V": 10.62, "PBE0-D3(BJ)": 10.59, "r²SCAN-D4": 10.61, "B2GP-PLYP-D3(BJ)": 10.56, "CCSD(T)": 10.55}, {"member": "e⁻ + TaCl3(OiPr)2 → TaCl2(OiPr)2⁺ + Cl + 2 e⁻ (X = OiPr, isopropoxo)", "ωB97M-V": 9.71, "PBE0-D3(BJ)": 9.64, "r²SCAN-D4": 9.69, "B2GP-PLYP-D3(BJ)": 9.64}], "agreement": {"margin": 0.05, "all methods": {"on_each_member's_sign": {"agree": 4, "disagree": 0}, "on_each_pair's_order": {"agree": 6, "disagree": 0}}, "PBE0-D3(BJ) against ωB97M-V": {"on_each_member's_sign": {"agree": 4, "disagree": 0}, "on_each_pair's_order": {"agree": 6, "disagree": 0}, "mean_difference": -0.025, "mean_absolute_difference_as_percent_of_the_mean_size": 0.5, "mean_absolute_difference_in_changes_between_members_as_percent_of_their_mean_size": 5.3}, "r²SCAN-D4 against ωB97M-V": {"on_each_member's_sign": {"agree": 4, "disagree": 0}, "on_each_pair's_order": {"agree": 6, "disagree": 0}, "mean_difference": 0.03, "mean_absolute_difference_as_percent_of_the_mean_size": 0.4, "mean_absolute_difference_in_changes_between_members_as_percent_of_their_mean_size": 6.7}, "B2GP-PLYP-D3(BJ) against ωB97M-V": {"on_each_member's_sign": {"agree": 4, "disagree": 0}, "on_each_pair's_order": {"agree": 6, "disagree": 0}, "mean_difference": -0.0275, "mean_absolute_difference_as_percent_of_the_mean_size": 0.4, "mean_absolute_difference_in_changes_between_members_as_percent_of_their_mean_size": 4.9}, "CCSD(T) against ωB97M-V": {"on_each_member's_sign": {"agree": 3, "disagree": 0}, "on_each_pair's_order": {"agree": 3, "disagree": 0}, "mean_difference": -0.0267, "mean_absolute_difference_as_percent_of_the_mean_size": 0.3, "mean_absolute_difference_in_changes_between_members_as_percent_of_their_mean_size": 6.5}}}, {"quantity": "the threshold at 0 K of dissociative attachment, with the electron on what remains, in eV", "methods_and_checks": ["A threshold is the least energy that an electron has to bring for the parts at rest, with no barrier or resonance calculated, and a negative one means that the step gives out energy. Single points in PySCF, in a triple-zeta basis with diffuse functions (quadruple zeta for CCSD(T)), on ωB97X-D3(BJ) structures, with a shared spin–orbit shift and, unless the value is vertical, zero-point energy. A member may never have been made. Each ion has the lowest form that any start reached. Other isomers weren't searched for, and may lie lower. Thresholds of attachment aren't checked against measurements."], "members": [{"member": "e⁻ + TaH2Cl3 → TaH2Cl2⁻ + Cl (X = H)", "ωB97M-V": 2.64, "PBE0-D3(BJ)": 2.81, "r²SCAN-D4": 2.97, "B2GP-PLYP-D3(BJ)": 2.94, "CCSD(T)": 2.78}, {"member": "e⁻ + TaF2Cl3 → TaF2Cl2⁻ + Cl (X = F)", "ωB97M-V": 1.91, "PBE0-D3(BJ)": 2.19, "r²SCAN-D4": 2.35, "B2GP-PLYP-D3(BJ)": 2.12, "CCSD(T)": 1.9}, {"member": "e⁻ + TaCl3Br2 → TaCl2Br2⁻ + Cl (X = Br)", "ωB97M-V": 1.39, "PBE0-D3(BJ)": 1.66, "r²SCAN-D4": 1.88, "B2GP-PLYP-D3(BJ)": 1.84, "CCSD(T)": 1.58}, {"member": "e⁻ + TaCl3(OiPr)2 → TaCl2(OiPr)2⁻ + Cl (X = OiPr, isopropoxo)", "note": "In the reference determinant of B2GP-PLYP-D3(BJ), TaCl2(OiPr)2⁻ is a mixture of spins (⟨S²⟩ is 0.50, against 0.00 for a pure singlet), which makes B2GP-PLYP-D3(BJ) less sure.", "ωB97M-V": 2.84, "PBE0-D3(BJ)": 3.09, "r²SCAN-D4": 3.16, "B2GP-PLYP-D3(BJ)": 3.15}], "agreement": {"margin": 0.05, "all methods": {"on_each_member's_sign": {"agree": 4, "disagree": 0}, "on_each_pair's_order": {"agree": 6, "disagree": 0}}, "PBE0-D3(BJ) against ωB97M-V": {"on_each_member's_sign": {"agree": 4, "disagree": 0}, "on_each_pair's_order": {"agree": 6, "disagree": 0}, "mean_difference": 0.242, "mean_absolute_difference_as_percent_of_the_mean_size": 11.0, "mean_absolute_difference_in_changes_between_members_as_percent_of_their_mean_size": 6.9}, "r²SCAN-D4 against ωB97M-V": {"on_each_member's_sign": {"agree": 4, "disagree": 0}, "on_each_pair's_order": {"agree": 6, "disagree": 0}, "mean_difference": 0.395, "mean_absolute_difference_as_percent_of_the_mean_size": 18.0, "mean_absolute_difference_in_changes_between_members_as_percent_of_their_mean_size": 12.2}, "B2GP-PLYP-D3(BJ) against ωB97M-V": {"on_each_member's_sign": {"agree": 4, "disagree": 0}, "on_each_pair's_order": {"agree": 6, "disagree": 0}, "mean_difference": 0.318, "mean_absolute_difference_as_percent_of_the_mean_size": 14.5, "mean_absolute_difference_in_changes_between_members_as_percent_of_their_mean_size": 14.4}, "CCSD(T) against ωB97M-V": {"on_each_member's_sign": {"agree": 3, "disagree": 0}, "on_each_pair's_order": {"agree": 3, "disagree": 0}, "mean_difference": 0.107, "mean_absolute_difference_as_percent_of_the_mean_size": 5.7, "mean_absolute_difference_in_changes_between_members_as_percent_of_their_mean_size": 16.0}}}]}